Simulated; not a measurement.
{"formula": "V3Pt", "space_group": "Pm-3n", "property": "core-level shift in X-ray photoemission", "of": {"line": "V 2p", "reference": "vanadium, in space group 229"}, "method": {"name": "r²SCAN without spin–orbit coupling, with a core electron lifted to the Fermi level on one atom in a supercell of 32 atoms, and the valence electrons relaxed (ΔSCF). Our own script subtracts the reference crystal's result", "program": "VASP 6.6.1", "known_error": "Our only tests on magnets were ten lines of Fe, Co, Ni, NiO, Co₃Sn₂S₂, CuBi₂O₄ and VN (to which r²SCAN gives moments), of which divalent Cu's lay 1.5 eV below the measured one, and the others from 0.7 below to 0.4 above, while in ionic oxides without moments most lines were about 1 eV too high."}, "notes": ["A positive shift is a higher binding energy than the reference's. The initial-state part is from the level's depth in the ground state, and the screening part is positive where the hole is screened less well than in the reference. Satellites, vibrations and surfaces are left out.", "The level's depth is from the crystal's own cell, and the screening part from two runs of the supercell with the same settings, with the hole and without. There the hole's atom is a species of its own, and the others may have softer PAW files.", "The reference was calculated at its measured structure.", "The remaining notes are on the crystal's structure and ground state.", "r²SCAN can give a metal moments that are too large, or that the real one lacks, and can choose the wrong order."], "values": {"binding_energy_from_the_fermi_level_eV": 512.58, "binding_energy_shift_eV": 0.48, "initial_state_part_eV": 0.52, "screening_part_eV": -0.04, "counted_from": "the Fermi level", "reference_counted_from": "the Fermi level"}, "structure": {"cell": {"a": 4.794}, "sites": [["V", "6c", 0.25, 0, 0.5], ["Pt", "2a", 0, 0, 0]], "relaxed_in": "r²SCAN", "starting_structure": "a measured one from the Crystallography Open Database"}, "ground_state": {"method": "r²SCAN", "program": "our DFT code", "energy_above_hull_meV_per_atom": 0, "magnetic_order": "antiferromagnetic"}, "notes_on_the_results": {"notes": ["The spins were started in the crystal's antiferromagnetic order. The reference, vanadium, is calculated with no moments allowed, so any shift includes what the moments themselves do. The calculated moment on V, if it is real, would split the line into a multiplet. That is left out, since the level is averaged over both spins, so a spectrum's tallest peak may lie elsewhere."]}, "run_times": {"this_property": ["VASP, r²SCAN ground state with its core levels, 2 runs: 14 s (1 atom, 25×25×25 k-mesh) and 20 min (8 atoms, 864 k-points, spin-polarised) on 16 vCPUs (AMD EPYC).", "VASP, r²SCAN ΔSCF core-level binding energy from a ground state and a core-hole run, 2 runs (4×4×4 k-mesh): 2.9 min (27 atoms) and 56 min (32 atoms, spin-polarised) on 16 vCPUs (AMD EPYC).", "Together these used 21 vCPU-hours.", "Its runs, timed or not, include those on its reference."]}}